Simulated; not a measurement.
{"formula": "Zr3InN", "space_group": "Pmmm", "property": "Bader charges", "method": {"name": "r²SCAN, with Bader's analysis of the density", "program": "our DFT code", "known_error": "In our tests on over 100 crystals, our DFT code's and VASP's mean charges of an element differed by 0.01 e in the median, and by about 0.3 e at most, in perchlorates, where our DFT code's match a calculation with all the electrons."}, "notes": ["Sites are numbered by element in the order of the structure's list, and are given only where an element's atoms differ by 0.05 e or more.", "A Bader charge is not an oxidation state: in a salt it's usually smaller, and in an alloy it also counts how the atoms share the space.", "Our own script averages the atoms' charges, and gives any maximum of the density on a bond between two like atoms of a non-metal or metalloid to those atoms.", "Electrons between the atoms, as in an electride, count as an atom's unless the density has a maximum there."], "values": {"mean_charges_e": {"Zr": 1.07, "In": -1.2, "N": -2.02}, "charges_of_unlike_sites_e": {"Zr1": 0.87, "Zr2": 1.17}, "mean_basin_volumes_Å3": {"Zr": 17.5, "In": 29.2, "N": 12.1}}, "structure": {"cell": {"a": 3.341, "b": 4.387, "c": 6.394}, "sites": [["Zr", "1a", 0, 0, 0], ["Zr", "2t", 0.5, 0.5, 0.2396], ["In", "1c", 0, 0, 0.5], ["N", "1e", 0, 0.5, 0]], "relaxed_in": "r²SCAN", "starting_structure": "a calculated one from the Alexandria database"}, "ground_state": {"method": "r²SCAN", "program": "our DFT code", "energy_above_hull_meV_per_atom": 78, "magnetic_order": "none"}, "notes_on_the_results": {"notes": ["The remaining notes are on the crystal's structure and ground state.", "The crystal lies 78 meV per atom above another structure of this formula, one built by analogy with a form of Zr₃AlN, in space group Cmcm."]}, "run_times": {"this_property": ["Our DFT code, r²SCAN single point with Bader charges (5 atoms, 972 k-points): 18 s on 4 vCPUs (AMD EPYC)."]}}